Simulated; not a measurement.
{"formula": "Zn2SnSe4", "space_group": "I-4", "property": "point defect", "of": {"defect": "Al on Zn's site", "site": ["Zn", "2c", 0, 0.5, 0.25]}, "method": {"name": "r²SCAN+rVV10 supercell at one k-point, searched from several starting structures in PBEsol, corrected for its size, and set against HSE06's band edges", "program": "VASP 6.6.1, with our DFT code for the band edges and the permittivity, and pydefect 0.10.1 for the correction"}, "notes": ["Charges from +1 to −1 were calculated, in a supercell of 56 atoms whose images lie 11.2 Å apart. There, at one mean-value k-point, away from Γ, VASP relaxed eleven defect structures with PBEsol, and then, with r²SCAN+rVV10, the best at each charge that the defect held. A relaxation stops, often at its first step in the second functional, once it is predicted to gain under 4 meV more in the first or 8 meV in the second, and that gain is counted. One that runs out of steps may have up to 50 meV left. The size correction (after Kumagai and Oba) uses a static permittivity of 10.3 to 10.5 by axis. Of two sites it is on the one that is lowest at a charge of +1, by 0.04 eV in PBEsol. Its other charges were started only there, and on another site its levels may differ.", "Only the nearest neighbours are listed, so longer bonds may be left out.", "The remaining notes are on the crystal's structure and ground state.", "The gap in r²SCAN+rVV10 is typically 20 to 30% too narrow, by our tests.", "With spin–orbit coupling a gap in r²SCAN+rVV10 is usually too narrow, so it needn't be nearer the real one than the gap without."], "caution": "Some of these results are doubtful; see the notes after them.", "values": {"host_band_gap_eV": 1.77, "stable_charges": [1, 0], "transition_levels": [{"charges": "+1/0", "above_valence_band_eV": 1.75, "below_conduction_band_eV": 0.02, "kind": "shallow donor"}], "formation_energy_with_fermi_level_at_valence_band_top_eV": {"+1": -0.81, "0": 0.94}, "formation_energy_with_fermi_level_in_mid_gap_eV": 0.08, "growth_for_these_energies": {"favours_the_defect": "most", "chemical_potentials_from_elements_at_0_K_eV": {"Al": -2.03, "Zn": -1.28}, "in_equilibrium_with": ["the phases into which the crystal would decompose, in its place", "solid SnSe₂ from the Materials Project", "solid ZnSe from the Materials Project", "solid SnSe from the Materials Project", "solid ZnAl₂Se₄ from the Materials Project"]}}, "structure": {"cell": {"a": 5.586, "c": 11.244}, "sites": [["Zn", "2a", 0, 0, 0], ["Zn", "2c", 0, 0.5, 0.25], ["Sn", "2b", 0, 0, 0.5], ["Se", "8g", 0.2277, 0.2586, 0.8634]], "relaxed_in": "r²SCAN+rVV10", "starting_structure": "a calculated one from the Alexandria database"}, "ground_state": {"method": "r²SCAN+rVV10", "program": "our DFT code", "energy_above_hull_meV_per_atom": 27, "magnetic_order": "none"}, "notes_on_the_results": {"notes": ["Aligned by the mean electrostatic potential, HSE06's valence-band top lies 0.29 eV below r²SCAN+rVV10's, and its conduction-band bottom 0.23 eV above r²SCAN+rVV10's, whose gap is 1.25 eV with the supercell's settings. These values leave out spin–orbit coupling, which narrows the ground state's gap by 0.11 eV. Unless it is said below, a deep level stays put while those edges move, so its depth changes by that edge's shift.", "The level (+1/0) is shallow: no deeper state of its electron was found by a search that began in PBEsol, and a hydrogen-like model with a calculated band mass of 0.17 free-electron masses binds it by roughly 0.021 eV.", "At a charge of +1, it has 4 Se at 2.43 Å, where Zn had 4 Se at 2.45 Å.", "These energies put the crystal 27 meV per atom above its competing phases of other formulas, which is within the functional's error, so it is taken as level with them, which narrows the chemical potentials' range or fixes them.", "At a charge of −1 the extra electrons spread widely from each of the search's usual starting structures that settled in PBEsol, whose conduction band lies too low. So three distorted starting structures were relaxed again at a k-point where that band lies 0.34 eV higher. None gave a settled structure with those electrons localised in the gap. A DX centre isn't ruled out.", "These numbers aren't settled, and are only for information. With the Fermi level at the valence-band top, the formation energy came out at 3.38 eV at a charge of −1.", "With the Fermi level less than 0.81 eV above the valence-band top its energy is below zero, so it would form until it had pushed the Fermi level back.", "Another form of this crystal is 2 meV per atom lower, so this one may be unstable to a distortion that this supercell can't hold."], "on_the_method": {"known_error": "Twenty donors' levels were 0.15 eV from measured ones on average, but the seven deeper than 0.1 eV were 0.4 off and the worst 1.4; formation energies were 0.5 eV off for Schottky and Frenkel pairs, nearly all in halides, and a like calculation of neutral oxygen vacancies was 0.8 eV off."}}, "run_times": {"this_property": ["Our DFT code, r²SCAN single point, 2 runs (7 atoms): 6 s (4×4×4 k-mesh) and 11 s (245 k-points) on 4 vCPUs (AMD EPYC).", "Our DFT code, r²SCAN single point with band energies, 3 runs (7 atoms): from 7 s (4×4×4 k-mesh, bands at 3 k-points) to 11 s (4×4×4 k-mesh, bands at 49 k-points) on 4 vCPUs (AMD EPYC), summing to 26 s.", "Our DFT code, HSE06 single point with band energies (7 atoms, 5×5×5 k-mesh, bands at 2 k-points): 86 s on 16 vCPUs (AMD EPYC).", "Our DFT code, r²SCAN DFPT Γ-point phonons, permittivity and Born charges with their ground state (7 atoms, 128 k-points, further k-points of its own for the field's response): 49 s on 16 vCPUs (AMD EPYC).", "pydefect, finite-size charge corrections, 10 runs: 2 to 3 s each on 4 vCPUs (AMD EPYC), summing to 24 s.", "Its runs, timed or not, include those on the perfect crystal, and any on an element, but not those behind its hull of competing phases."]}}